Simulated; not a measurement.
{"formula": "NaBaAuSnS4", "space_group": "I-4", "property": "Bader charges", "method": {"name": "r²SCAN+rVV10, with Bader's analysis of the density", "program": "our DFT code", "known_error": "In our tests on over 100 crystals, our DFT code's and VASP's mean charges of an element differed by 0.01 e in the median, and by about 0.3 e at most, in perchlorates, where our DFT code's match a calculation with all the electrons."}, "notes": ["A Bader charge is not an oxidation state: in a salt it's usually smaller, and in an alloy it also counts how the atoms share the space.", "Our own script averages the atoms' charges, and gives any maximum of the density on a bond between two like atoms of a non-metal or metalloid to those atoms.", "The values leave out spin–orbit coupling."], "caution": "The crystal's structure or ground state is in some doubt; see the notes after the results.", "structure": {"cell": {"a": 7.066, "c": 8.054}, "sites": [["Na", "2a", 0, 0, 0], ["Ba", "2c", 0, 0.5, 0.25], ["Au", "2b", 0, 0, 0.5], ["Sn", "2d", 0, 0.5, 0.75], ["S", "8g", 0.1886, 0.2919, 0.5815]], "relaxed_in": "r²SCAN+rVV10", "starting_structure": "a calculated one from the Open Quantum Materials Database"}, "values": {"mean_charges_e": {"Na": 0.85, "Ba": 1.53, "Au": 0.13, "Sn": 1.56, "S": -1.02}, "mean_basin_volumes_Å3": {"Na": 10.0, "Ba": 27.0, "Au": 26.7, "Sn": 17.6, "S": 29.9}}, "ground_state": {"method": "r²SCAN+rVV10", "program": "our DFT code", "energy_above_hull_meV_per_atom": 79, "magnetic_order": "none"}, "notes_on_the_results": {"notes": ["The remaining notes are on the crystal's structure and ground state.", "At its size, the gap in r²SCAN+rVV10 is typically 20 to 40% too narrow, by our tests, and can be under half the real one."]}, "run_times": {"this_property": ["Our DFT code, r²SCAN+rVV10 single point with Bader charges (8 atoms, 192 k-points): 10 s on 4 vCPUs (AMD EPYC)."]}}